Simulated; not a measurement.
{"formula": "Eu2O2(CN2)", "space_group": "P-3m1", "property": "plasma frequency and Fermi velocity", "method": {"name": "r²SCAN", "program": "The DFT code and BoltzTraP2 26.3.1", "known_error": "In our tests on 28 metals, its plasma frequencies missed the measured ones by 13% in the median and were mostly too high, most of all in the magnets Fe and FeSn, at 1.7 and 2.6 times the measured."}, "notes": ["BoltzTraP2 interpolated the bands from 606 irreducible k-points. The sums over the Fermi surface are at 300 K, without spin–orbit coupling. The plasma frequency is Drude's, unscreened. All electrons are taken to have one mean free path λ, which isn't calculated. Correlations that make electrons heavier are left out.", "r²SCAN puts europium's filled 4f states too high, so the real crystal may be a semiconductor, with no Fermi surface.", "These are the figures of the magnetic order that is given, and can change much with that order.", "The remaining notes are on the crystal's structure and ground state.", "r²SCAN can make the volume of a compound of divalent Eu 5% too small. It also binds trivalent Eu too weakly, by about 0.6 eV for each Eu atom beyond its usual error, in our test against measurement.", "r²SCAN can choose the wrong magnetic order in a metal."], "caution": "Some of these results are doubtful; see the notes after them.", "values": {"plasma_frequency_eV": 0.33, "rms_fermi_velocity_1e5_m_per_s": 0.61, "resistivity_times_mean_free_path_1e-16_ohm_m2": 331, "lowest_plasma_frequency_eV": 0.2, "highest_plasma_frequency_eV": 0.38, "resistivity_times_mean_free_path_along_best_axis_1e-16_ohm_m2": 258, "resistivity_times_mean_free_path_along_worst_axis_1e-16_ohm_m2": 753, "spin_polarisation_of_current_percent": 100}, "structure": {"cell": {"a": 3.812, "c": 8.202}, "sites": [["Eu", "2d", "1/3", "2/3", 0.3188], ["C", "1a", 0, 0, 0], ["O", "2d", "1/3", "2/3", 0.6034], ["N", "2c", 0, 0, 0.1497]], "relaxed_in": "r²SCAN", "starting_structure": "a calculated one from the Materials Project"}, "ground_state": {"method": "r²SCAN", "program": "dft", "energy_above_hull_meV_per_atom": 0, "magnetic_order": "ferromagnetic", "kind_of_order_is_decided_in_this_method": false}, "notes_on_the_results": {"notes": ["The plasma frequency is 0.38 eV in the ab plane and 0.20 along c, with a root mean square of 0.33.", "The resistivity times λ is 258 × 10⁻¹⁶ Ω m² in the ab plane and 753 along c, with a harmonic mean of 331.", "The mean plasma frequency is 0.33 eV for the majority spin and 0.00 eV for the minority spin, which add in squares. In these sums the two spins have 0.16 and 0.00 states per eV and atom. With one relaxation time, the current's spin polarisation is 100%, in favour of the majority spin.", "In this method it has few carriers, whose number rests on a slight overlap of the bands, so these figures are only rough.", "The remaining notes are on the crystal's structure and ground state.", "Its Eu has a moment of about 6 μB, which marks it as trivalent, or nearly so. The real trivalent ion has no moment in its ground state, since its orbital moment, which is left out here, cancels its spin. r²SCAN also puts its one empty majority-spin 4f level at or just above the Fermi level, which closes any real gap or makes it far too narrow.", "The magnetic order is undecided, since the lowest states are too close to rank with confidence.", "The gap depends on the order: in r²SCAN and on the same k-points, another state, with opposed spins and no net moment, has a gap of 0.24 eV.", "r²SCAN puts europium's filled 4f states too high, which often closes a gap, and then makes its magnetic order unreliable. In that functional the crystal's electrons nearly fill whole bands, so the real one may well be a semiconductor."]}, "run_times": {"this_property": ["r²SCAN single point with band energies, 5 runs (7 atoms, 882 k-points, spin-polarised): from 11 s (bands at 237 k-points) to 29 s (bands at 606 k-points) on 16 vCPUs (AMD EPYC), summing to 91 s.", "BoltzTraP2, band interpolation and Boltzmann transport, 3 runs (7 atoms, 5 bands): from 4 s (100 irreducible k-points) to 6 s (606 irreducible k-points) on 4 vCPUs (AMD EPYC), summing to 14 s.", "Together these used 25 vCPU-minutes."]}}